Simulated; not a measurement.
{"formula": "Tl2PtCl6", "space_group": "Fm-3m", "property": "quasiparticle band gap", "method": {"name": "G₀W₀ from r²SCAN, without phonons or spin–orbit coupling, but for the values that name the coupling", "program": "dft", "known_error": "In our tests on nine simple compounds of Tl, Pb or Bi, G₀W₀ from r²SCAN was 0.3 eV too wide on average with spin–orbit coupling."}, "notes": ["For the gap with spin–orbit coupling, each band edge is moved as the coupling moves it in r²SCAN.", "Excitons absorb light below this gap: in our calculations on halides by 0.1 eV in a network with a narrow gap, as in PbI₂, and by 0.5 to 2.3 eV where the gap is wide or the complexes are separate, as in NaCl, LiF and Cs₂TiBr₆.", "The DFT code gives the quasiparticle levels, and our own scripts extrapolate them in plane waves and k-points and interpolate them onto a denser mesh of k-points.", "Coordinates of k are in the reciprocal axes of the conventional cell."], "caution": "Some of these results are doubtful; see the notes after them.", "structure": {"cell": {"a": 9.694}, "sites": [["Tl", "8c", 0.25, 0.25, 0.25], ["Pt", "4a", 0, 0, 0], ["Cl", "24e", 0.2399, 0, 0]], "relaxed_in": "r²SCAN+rVV10", "starting_structure": "a measured one from the Crystallography Open Database"}, "values": {"band_gap_eV": 3.55, "gap_type": "indirect, but nearly direct", "valence_top_at": "near k = (0.71, 0.54, 0.25)", "conduction_bottom_at": "X", "least_direct_gap_eV": 3.67, "least_direct_gap_at": "X", "numerical_error_eV": 0.13, "quasiparticle_weight_at_valence_top": 0.78, "quasiparticle_weight_at_conduction_bottom": 0.78, "gap_between_the_same_states_in_r²SCAN_eV": 1.71, "gap_between_the_same_states_with_bare_exchange_eV": 9.2, "band_gap_with_spin_orbit_eV": 3.49, "valence_top_with_spin_orbit_at": "W", "least_direct_gap_with_spin_orbit_eV": 3.61}, "ground_state": {"method": "r²SCAN+rVV10", "program": "dft", "energy_above_hull_meV_per_atom": 0, "band_gap_eV": 1.67, "band_gap_with_spin_orbit_eV": 1.61, "magnetic_order": "none"}, "notes_on_the_results": {"notes": ["G₀W₀ starts from r²SCAN without rVV10, whose gap on this structure is 1.71 eV.", "On 27 k-points, with the screening and the empty bands cut off at 100 eV, G₀W₀'s gap is an unconverged 3.51 eV. Extrapolating the mesh, from 8 and 27 points, changes that by +0.03 eV. Extrapolating the basis, by runs with harder PAW files and cutoffs of up to 260 eV on a coarser mesh, and by a remainder that is fitted to higher cutoffs in small cells, changes it by +0.01 eV. An edge lies between the mesh's points, where the correction is interpolated. The numerical error is about ±0.13 eV, mostly from carrying the basis's effect from the coarser mesh to the edge states.", "G₀W₀ more than doubles r²SCAN's gap, so it depends more than usual on that start. In our tests on 14 such crystals, a start from HSE06 gave 0.1 to 1.3 eV more, with a median of 0.45."]}, "run_times": {"this_property": ["G₀W₀@r²SCAN quasiparticle energies with their ground state, 6 runs (9 atoms): from 11 s (4 k-points, 560 bands, 100 eV screening cutoff) to 2.1 min (4 k-points, 2,219 bands, 260 eV screening cutoff) on 4 vCPUs (Intel Xeon), summing to 4.0 min.", "r²SCAN+rVV10 single point with band energies, 2 runs (9 atoms, 4×4×4 k-mesh): 3 s (bands at 3 k-points) and 6 s (bands at 1 k-point) on 4 vCPUs (AMD EPYC).", "r²SCAN single point, 2 runs (9 atoms): 5 s (4×4×4 k-mesh) and 5 s (6×6×6 k-mesh) on 4 vCPUs (AMD EPYC).", "r²SCAN single point with band energies, 2 runs (9 atoms, 4×4×4 k-mesh): 6 s (bands at 21 k-points) and 6 s (bands at 19 k-points) on 4 vCPUs (AMD EPYC).", "r²SCAN+SOC single point with band energies (9 atoms, 4×4×4 k-mesh, with a search for the band edges over many further k-points): 7 s on 16 vCPUs (AMD EPYC).", "r²SCAN single point with band energies (9 atoms, 4×4×4 k-mesh, bands at 1 k-point): 3 s on 4 vCPUs (AMD EPYC).", "Together these used 20 vCPU-minutes."]}}